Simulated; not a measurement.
{"formula": "SrFe2As2", "space_group": "I4/mmm", "property": "a calculation that gave no result", "of": "the optical frequencies, with the atoms that move in each", "method": {"name": "lattice dynamics at Γ, starting from the crystal as relaxed in revTPSS", "program": "VASP 6.6.1", "in_general": "The harmonic frequencies at the zone centre of the primitive cell are calculated in the ground state's own method and magnetic order, for a metal or an insulator. They leave out the longitudinal shift, anharmonicity and the rest of the zone, so they can't show that a crystal is stable. Against 15 or more crystals' measurements, r²SCAN's and HSE06's highest frequency was typically 2 or 3% off, more if soft. Our DFT code gives the force constants, or VASP the forces on displaced atoms, from which our own scripts take them. The scripts impose the crystal's symmetry and the acoustic sum rule, and find the modes."}, "notes": ["Its times may leave out other runs that it had begun."], "structure": {"cell": {"a": 3.891, "c": 12.193}, "sites": [["Sr", "2a", 0, 0, 0], ["Fe", "4d", 0, 0.5, 0.25], ["As", "4e", 0, 0, 0.3599]], "relaxed_in": "revTPSS", "starting_structure": "a measured one from the Crystallography Open Database"}, "notes_on_the_results": {"notes": ["It was stopped before it finished."]}, "run_times": {"this_calculation": ["VASP, revTPSS forces in one displaced cell for Γ phonons (10 atoms, 504 k-points, spin-polarised): 59 min on 16 vCPUs (AMD EPYC).", "VASP, revTPSS forces in one displaced cell for Γ phonons, unfinished (10 atoms, 504 k-points, spin-polarised): 4.0 h on 16 vCPUs (AMD EPYC).", "Together these used 80 vCPU-hours."]}}